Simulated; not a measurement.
{"formula": "WSi2", "space_group": "I4/mmm", "property": "lattice thermal conductivity", "of": {"temperature_K": 600}, "method": {"name": "the phonons' Boltzmann equation with three-phonon, four-phonon and isotope scattering but none by electrons, and wave-like tunnelling between branches, on forces from r²SCAN", "program": "The DFT code, phono3py 4.13 and FourPhonon 1.3, with our own scripts for the force constants", "known_error": "In our test on six metals, against the lattice's part in published calculations that have the electrons' scattering, three came within 15% and three were about 2 to 4 times too high, and four carbides and nitrides that we checked for their high values were 4 to 9 times too high."}, "notes": ["The conductivity is a mean over directions, for the perfect lattice as it is at 0 K, whether or not that survives to this temperature.", "The force constants were fitted to the forces in 88 randomly displaced supercells, without the long-range forces of Born charges, which need a gap.", "In r²SCAN the crystal has no gap, or one of under 0.1 eV. Heat that electrons carry, which is most of a good metal's, is left out, and so is their scattering of phonons. In our test, InAs, InSb and black phosphorus, whose calculated gaps are under 0.1 eV, came within 13% of their measured conductivities. Cu, TiC and θ-TaN came within 15% of the lattice's part in published calculations that have that scattering, but W was 4 times as high. Al was about 2 to 3.5 times as high as published even without it.", "The strongest bonds set the cubic forces' share, which says little of a loosely held atom.", "The carriers' medians are weighted by the heat that each mode carries, and that of the free path needn't be the product of the other two. These medians follow whichever modes still carry the heat, so more scattering can raise them.", "Branches are counted from the lowest at each wavevector.", "The phonons' mesh has 6,498 wavevectors, and a listed mode's share of the heat is that of all its equivalent wavevectors together. The modes nearest Γ also stand for the longer waves that the mesh misses, so their shares, and those of the lowest frequencies, depend on the mesh.", "Tunnelling between branches is in the conductivity, and is left out of the shares of the heat and of the medians. Tunnelling isn't calculated again for any figure in grains, with one isotope or without four-phonon scattering.", "The grains' walls are taken to scatter every phonon.", "The heat capacity and the diffusivity too are the vibrations' alone.", "The supercells' electrons are smeared by 0.2 eV, which weakens any anomaly that comes from the Fermi surface.", "Wavevectors q are in the reciprocal axes of the conventional cell.", "The values leave out spin–orbit coupling."], "caution": "The crystal's structure or ground state is in some doubt; see the notes after the results.", "structure": {"cell": {"a": 3.212, "c": 7.803}, "sites": [["W", "2a", 0, 0, 0], ["Si", "4e", 0, 0, 0.3349]], "relaxed_in": "r²SCAN", "starting_structure": "a measured one from the Crystallography Open Database"}, "values": {"conductivity_W_per_m_K": 14, "conductivity_by_axis_W_per_m_K": {"a": 12, "b": 12, "c": 18}, "isotopically_pure_conductivity_W_per_m_K": 14, "conductivity_in_100_nm_grains_W_per_m_K": 10, "lattice_thermal_diffusivity_mm2_per_s": 4.8, "isochoric_heat_capacity_MJ_per_m3_K": 2.96, "heat_carriers": {"median_free_path_nm": 27, "median_speed_km_per_s": 3.5, "median_lifetime_ps": 7.6, "percent_of_heat_capacity_that_carries_half_the_heat": 2.4}, "frequency_below_which_heat_is_carried_cm-1": {"50%": 121, "90%": 334}, "percent_of_heat_by_frequency_cm-1": {"0 to 50": 12, "50 to 100": 27, "100 to 150": 25, "150 to 200": 18, "200 to 250": 0, "250 to 300": 4, "300 to 350": 5, "350 to 400": 7, "over 400": 2}, "percent_of_heat_by_branch": {"1": 27, "2": 24, "3": 32, "4": 1, "5": 3, "6": 2, "7 to 9": 11}, "modes_that_carry_the_most_heat": [{"branch": 3, "at": "q = (1/19, 0, 0)", "equivalent_wavevectors": 4, "frequency_cm-1": 36, "speed_km_per_s": 6.5, "lifetime_ps": 56, "percent_of_heat": 2.2}, {"branch": 2, "at": "q = (1/19, 0, 0)", "equivalent_wavevectors": 4, "frequency_cm-1": 25, "speed_km_per_s": 4.6, "lifetime_ps": 85, "percent_of_heat": 1.6}, {"branch": 3, "at": "q = (1/19, 0, 1/9)", "equivalent_wavevectors": 8, "frequency_cm-1": 51, "speed_km_per_s": 7.0, "lifetime_ps": 21, "percent_of_heat": 1.5}, {"branch": 1, "at": "q = (1/19, 0, 1/9)", "equivalent_wavevectors": 8, "frequency_cm-1": 33, "speed_km_per_s": 4.5, "lifetime_ps": 42, "percent_of_heat": 1.2}, {"branch": 3, "at": "q = (2/19, 1/19, 1/9)", "equivalent_wavevectors": 16, "frequency_cm-1": 88, "speed_km_per_s": 6.2, "lifetime_ps": 14, "percent_of_heat": 1.2}, {"branch": 3, "at": "q = (0, 0, 1/9)", "equivalent_wavevectors": 2, "frequency_cm-1": 36, "speed_km_per_s": 7.4, "lifetime_ps": 53, "percent_of_heat": 1.1}, {"branch": 3, "at": "q = (2/19, 0, 1/9)", "equivalent_wavevectors": 8, "frequency_cm-1": 79, "speed_km_per_s": 6.3, "lifetime_ps": 24, "percent_of_heat": 1.1}, {"branch": 3, "at": "q = (1/19, 0, 2/9)", "equivalent_wavevectors": 8, "frequency_cm-1": 79, "speed_km_per_s": 6.8, "lifetime_ps": 19, "percent_of_heat": 1.0}], "heat_capacity_weighted_anharmonic_linewidth_percent_of_frequency": 1.0, "cubic_forces_at_classical_thermal_displacements_percent_of_harmonic": 16, "four_phonon_percent_of_heat_carrying_phonons_scattering": 6, "tunnelling_percent_of_conductivity": 1}, "ground_state": {"method": "r²SCAN", "program": "dft", "energy_above_hull_meV_per_atom": 0, "magnetic_order": "none"}, "notes_on_the_results": {"notes": ["The conductivity would be 9% higher without four-phonon scattering, and 3% lower in the relaxation-time approximation.", "Our own correction for the longest sound waves, which phono3py's mesh samples poorly, gives 6% of the conductivity.", "A separate calculation of its harmonic spectrum, by frozen waves, found no imaginary mode at its own wavevectors.", "The remaining notes are on the crystal's structure and ground state.", "Learned potentials relaxed some other structures of this formula and put them higher, and DFT didn't calculate them, so one may still be lower."]}, "run_times": {"this_property": ["Drawing of randomly displaced supercells: 1 s on 4 vCPUs (Intel Xeon).", "r²SCAN single point, 92 runs: from 4 s (18 atoms, 72 k-points) to 40 s (30 atoms, 120 k-points) on 16 vCPUs, summing to 19 min.", "phono3py and FourPhonon, phonon Boltzmann transport with three-phonon scattering and randomly sampled four-phonon processes, after a fit of force constants to given forces (3 atoms, 6,498 three-phonon q-points): 6.5 min on 16 vCPUs (AMD EPYC).", "Together these used 6.8 vCPU-hours."]}}